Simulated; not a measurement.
{"formula": "Ba2Co2Ge2C", "space_group": "P-1", "property": "optical response and colour of a metal", "method": {"name": "r²SCAN", "program": "dft", "known_error": "In our tests on 21 metals, its reflectance near 633 nm missed the measured one by 4 percentage points in the median, but by 19 to 28 in copper, TiN and AuAl₂, and in an earlier test by 38 in VN."}, "notes": ["The spectrum is that of independent particles, without local fields or spin–orbit coupling. The free electrons' damping isn't calculated, but taken as 0.1 eV. The transitions between bands are smeared by 0.1 eV, and their lifetimes, which would smooth peaks and dips, are left out.", "A reflectance is a flat surface's at normal incidence, and the colour is that of its mirror reflection in daylight. They and ε are means over polarisations. The film is free-standing and has that mean ε, and the sunlight is AM1.5G. The sphere is far smaller than the wavelength, and a value for a range is a mean over photon energy.", "The lowest plasmon is taken as the first energy at which ε₁ rises through zero with an ε₂ under 2, or under 5 if that zero is sharp. The strongest peak of energy loss can lie far higher. Over 8 eV ε₁ often grazes zero, so the plasmon can be many eV wide, and another zero could have counted. Its energy hasn't been tested against measurement.", "The remaining notes are on the crystal's structure and ground state.", "r²SCAN puts the magnetic metals Cr, Fe and Co too low in energy beside many of their compounds, so one that has been made can seem unstable, most of all where that element is among its competing phases."], "structure": {"cell": {"a": 4.239, "b": 6.055, "c": 6.54, "alpha": 97.33, "beta": 106.16, "gamma": 105.52}, "sites": [["Ba", "2i", 0.2519, 0.8032, 0.6792], ["Co", "2i", 0.0486, 0.2678, 0.9282], ["Ge", "2i", 0.4425, 0.6209, 0.1771], ["C", "1a", 0, 0, 0]], "relaxed_in": "r²SCAN", "starting_structure": "a calculated one from the Alexandria database"}, "values": {"unscreened_plasma_energy_of_free_electrons_eV": 2.82, "least_unscreened_plasma_energy_over_polarisations_eV": 1.61, "polarisation_of_plasmon_and_onset": "in the direction in which the crystal conducts best", "lowest_plasmon_eV": 10.83, "interband_onset_eV": null, "reflectance_percent": {"450 nm": 38, "550 nm": 40, "633 nm": 43, "650 nm": 43}, "permittivity_at_633_nm": {"ε1": 1.1, "ε2": 12}, "interband_ε2": {"0.5 eV": 29, "0.75 eV": 25, "1 eV": 23, "1.25 eV": 17, "1.5 eV": 14, "2 eV": 11, "3 eV": 8.2, "5 eV": 7.3}, "colour_CIELAB": {"L*": 70, "a*": 1, "b*": 3, "C*": 4}, "sunlight_absorbed_by_an_opaque_piece_percent": 54, "daylight_through_a_10_nm_film_percent": 41, "width_of_hyperbolic_range_eV": 0.0, "absorption_of_a_small_sphere_in_water_um2_per_um3": {"400 to 700 nm": 19, "700 to 1350 nm": 7.4}, "mean_interband_ε2_from_800_to_2500_nm": 21}, "ground_state": {"method": "r²SCAN", "program": "dft", "energy_above_hull_meV_per_atom": 120, "magnetic_order": "none"}, "notes_on_the_results": {"notes": ["The free electrons' plasma energy is 2.82 eV (3.8 at 8° from a, 2.6 at 23° from b and 1.6 nearly perpendicular to the ab plane). The plasmon is given for light polarised in the direction in which the crystal conducts best. That polarisation's ε₁ first rises through zero at 2.44 eV, but with an ε₂ of 8.5 that is too damped to count as a plasmon. The lowest zero that is sharp, or has little loss, is the plasmon at 10.83 eV.", "For light polarised in the direction in which the crystal conducts best, the ε₂ of the transitions between bands is already over 1 at 0.3 eV, the lowest energy that is looked at, so no onset is given. A clear window, in which it stays under 1 just above the plasmon, is looked for only where the plasmon lies under 5 eV.", "At 633 nm, by axis, ε is −2.6 + 17i at 22° from b, −0.84 + 12i at 7° from a and 6.9 + 6.4i nearly perpendicular to the ab plane. Depending on the polarisation, the reflectance runs from 28 to 54%, a contrast of 26 points.", "The absorption of a small sphere of it in water has no strong, clear peak between 0.5 and 5 eV, but rises to 54 μm² per μm³ by 5 eV. The sphere's plasmon needs ε₁ near −3.5 and a small ε₂.", "From 0.33 eV to 4.22 eV, ε₁ is negative for one polarisation and positive for another, and that is the widest of several such stretches. But to count as hyperbolic it has to be larger in size than ε₂ in both, and no such range is 0.05 eV wide. Within that stretch it comes nearest at 0.80 eV, where ε is −16 + 27i at 6° from a and 6.6 + 11i at 37° from c."]}, "run_times": {"this_property": ["r²SCAN single point with independent-particle optics (7 atoms, 420 k-points, 108 bands, k·p interpolation between the k-points): 51 s on 16 vCPUs (AMD EPYC)."]}}